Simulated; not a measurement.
{"formula": "CsLiSrCl4", "space_group": "P2_1/m", "property": "relaxed structure and formation energy", "method": {"name": "r²SCAN+rVV10", "program": "dft"}, "notes": ["A learned potential took the relaxation's first steps, and DFT finished it. No distortion of lower symmetry was looked for, except any that an order of spins or orbitals brings, so the crystal may be unstable against one.", "The hull is built from a list of measured and predicted phases of these elements, in the same method. Most of those were relaxed by a learned potential and then loosely by DFT, which in a few left the potential's cell as it was.", "A label such as Cl1 counts that element's sites, in the structure's order.", "The formation energy is relative to bcc Cs, bcc Li, fcc Sr (ferromagnetic in r²SCAN+rVV10, unlike the real metal; the moments lower that metal by about 8 meV per Sr atom) and Cl₂ molecules.", "Our list of phases has no other structure of this formula, so none was compared.", "The gap of a halide in r²SCAN+rVV10 is typically 25 to 35% too narrow, by our tests."], "values": {"formation_energy_eV_per_atom": -2.517, "energy_above_hull_meV_per_atom": 28, "cohesive_energy_eV_per_atom": 3.89, "band_gap_eV": 5.79, "gap_is_direct": true, "least_direct_gap_eV": 5.79, "density_g_per_cm3": 3.07, "volume_Å3_per_atom": 28.51, "magnetic_order": "none", "dimensions_of_bonding": 3, "is_polar": false, "nearest_neighbours_Å": {"Li–Cl": 2.28, "Sr–Cl": 2.88, "Cs–Cl": 3.34}, "neighbours": {"Cs": "9 Cl (8 at 3.34 to 3.71 and 1 at 4.17 Å) and 1 Li at 3.80 Å [2 more Cl at 4.76 Å]", "Li": "4 Cl (1 at 2.28, 1 at 2.29 and 2 at 2.30 Å) [LiCl₄ tetrahedron, angles 100 to 116°]", "Sr": "8 Cl (6 at 2.88 to 2.96 and 2 at 3.67 Å) and 2 Li at 3.50 and 3.54 Å [1 more Cl at 4.08 Å]", "Cl1": "1 Li at 2.28 Å, 1 Sr at 2.94 Å and 4 Cs (1 at 3.51, 2 at 3.60 and 1 at 4.17 Å)", "Cl2": "1 Li at 2.29 Å, 3 Sr (1 at 2.88 and 2 at 3.67 Å) and 1 Cs at 3.34 Å", "Cl3": "1 Li at 2.30 Å, 2 Sr at 2.94 and 2.96 Å and 2 Cs at 3.55 and 3.71 Å"}, "lowest_mixture_of_other_formulas": [{"formula": "CsSr2Cl5", "space_group": "P2_1/c", "share_of_atoms": 0.571, "formation_energy_eV_per_atom": -2.806, "structure_is_by_analogy": true}, {"formula": "Cs3Li2Cl5", "space_group": "Imm2", "share_of_atoms": 0.238, "formation_energy_eV_per_atom": -2.257, "structure_is_from": "the Materials Project"}, {"formula": "LiCl", "space_group": "Fm-3m", "share_of_atoms": 0.191, "formation_energy_eV_per_atom": -2.126, "structure_is_from": "the Materials Project"}], "energy_above_that_mixture_meV_per_atom": 28}, "structure": {"cell": {"a": 6.636, "b": 6.883, "c": 9.343, "beta": 110.74}, "sites": [["Cs", "2e", 0.2382, 0.25, 0.4377], ["Li", "2e", 0.7099, 0.25, 0.8154], ["Sr", "2e", 0.2731, 0.25, 0.95], ["Cl", "2e", 0.9059, 0.25, 0.6584], ["Cl", "2e", 0.9265, 0.25, 0.0679], ["Cl", "4f", 0.4753, -0.005, 0.7878]], "relaxed_in": "r²SCAN+rVV10", "before_relaxation": {"source": "a calculated one from the Alexandria database", "space_group": "P2_1/m", "cell": {"a": 6.941, "b": 7.106, "c": 9.436, "beta": 109.15}, "sites": [["Cs", "2e", 0.2316, 0.25, 0.4375], ["Li", "2e", 0.7276, 0.25, 0.8249], ["Sr", "2e", 0.2787, 0.25, 0.9505], ["Cl", "2e", 0.9278, 0.25, 0.6688], ["Cl", "2e", 0.9449, 0.25, 0.0709], ["Cl", "4f", 0.4937, 0.001, 0.7964]]}}, "notes_on_the_results": {"notes": ["Through its 4 Cl, Li shares edges with 4 Sr. Through its 8 Cl, Sr shares edges with 4 Li and 4 Sr, and corners with 2 Sr. That count leaves out Cs.", "No moments survive from a start with parallel spins.", "The band gap is direct, at Γ."], "on_the_method": {"known_error": "On compounds with a large volume per atom in our tests, it missed measured formation enthalpies by 0.06 eV per atom and volumes by 1.7% on average. Its competing phases and elements may have used any of our builds. Put on one zero, their energies agreed within 0.13 meV per atom in nine of ten, but about one magnetic run in fifty ended in another state."}}, "run_times": {"relaxation_and_ground_state": ["The learned potential PET-MAD, first guess at the structure, which DFT may not use (14 atoms): 13 s on 4 vCPUs (AMD EPYC).", "r²SCAN+rVV10 single point (14 atoms, 24 k-points, spin-polarised): 25 s on 4 vCPUs (Intel Xeon).", "r²SCAN+rVV10 single point (14 atoms, 96 k-points): 9 s on 16 vCPUs (Intel Xeon).", "r²SCAN+rVV10 relaxation (14 atoms, 24 k-points, 5 steps): 9 s on 16 vCPUs (Intel Xeon).", "r²SCAN+rVV10 single point with band energies, 2 runs (14 atoms, 24 k-points): 7 s (bands at 22 k-points) and 13 s (bands at 84 k-points) on 16 vCPUs (Intel Xeon).", "Together these used 13 vCPU-minutes."]}}